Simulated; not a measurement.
{"formula": "SrVTeO6", "space_group": "P312", "property": "quasiparticle band gap", "method": {"name": "G₀W₀ from r²SCAN, without phonons or spin–orbit coupling, but for the values that name the coupling", "program": "VASP 6.6.1", "known_error": "In our tests on 16 magnetic insulators of 3d metals, G₀W₀ from r²SCAN missed the measured gap, mostly an optical one, by 0.35 eV on average and by 1.1 at worst, and was usually too narrow."}, "notes": ["Whether the gap is direct is judged in the zone of the magnetic cell, which is twice as large as the crystal's primitive cell and folds its bands.", "VASP gives the quasiparticle levels, in the ground state's magnetic order, and our own scripts extrapolate them in k-points and basis and interpolate them between k-points.", "The remaining notes are on the crystal's structure and ground state.", "r²SCAN can choose the wrong magnetic order, or give one to a crystal that really has none."], "caution": "Some of these results are doubtful; see the notes after them.", "structure": {"cell": {"a": 5.165, "c": 5.351}, "sites": [["Sr", "1a", 0, 0, 0], ["V", "1d", "1/3", "2/3", 0.5], ["Te", "1f", "2/3", "1/3", 0.5], ["O", "6l", 0.388, 0.0004, 0.7026]], "relaxed_in": "r²SCAN", "starting_structure": "a calculated one, made by putting other elements into a structure from the Materials Project or the Crystallography Open Database and relaxing it with the learned potential PET-OMat"}, "values": {"band_gap_eV": 2.19, "gap_type": "indirect, but nearly direct", "least_direct_gap_eV": 2.24, "numerical_error_eV": 0.1, "band_gap_with_spin_orbit_eV": 2.18, "band_gap_in_r²SCAN_eV": 0.88, "quasiparticle_weight_at_valence_top": 0.69, "quasiparticle_weight_at_conduction_bottom": 0.69}, "ground_state": {"method": "r²SCAN", "program": "our DFT code", "energy_above_hull_meV_per_atom": 22, "band_gap_eV": 0.86, "band_gap_with_spin_orbit_eV": 0.86, "magnetic_order": "antiferromagnetic"}, "notes_on_the_results": {"notes": ["Other k-points, in another valley or along a flat band, lie so near an edge in energy that whether the gap is direct is too close to tell.", "By their charge within the atoms' spheres, the states at the top are 68% V d and 18% O p, and those at the bottom 69% V d and 14% O p. In these runs r²SCAN's own gap is 0.88 eV. The electrons' permittivity ε∞, in the RPA on r²SCAN's orbitals, is 3.8 on the finest mesh. The quasiparticles' weights Z are 0.69 at the top and 0.69 at the bottom.", "Convergence: meshes of 8 and 12 k-points, with the screening and the empty bands cut off at 100 eV, put the two edge states 2.18 eV apart. Extrapolating the mesh changes that by +0.01 eV, and extrapolating the basis by +0.01 eV. These steps are numerical, and only their sum is G₀W₀'s gap. The basis's effect was found on a coarse mesh, with cutoffs of up to 340 eV, and carried to these states by a fit on their orbitals. The gap's numerical error is about ±0.10 eV, mostly from the basis.", "With spin–orbit coupling and the spins along c, the gap is 2.18 eV. The shifts are those of like states in self-consistent r²SCAN+U, at the edges' k-points and others near them in energy. That run has a U of 4 eV, starts from the collinear filling of the d orbitals, and tries no other."]}, "run_times": {"this_property": ["Our DFT code, r²SCAN single point with band energies (18 atoms, 256 k-points, bands at 3 k-points, spin-polarised): 38 s on 16 vCPUs (Intel Xeon)."]}}